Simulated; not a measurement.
{"formula": "MgHgNiF6", "space_group": "P-31c", "property": "magnetic ordering temperature, exchange couplings and magnons", "method": {"name": "r²SCAN+U (U = 2.4 eV on Ni) fit to collinear orders' energies, with a classical Monte Carlo", "program": "The DFT code and UppASD 6.0.2", "known_error": "On oxides and fluorides with a U it was mostly too low, and came within a quarter of the measured ordering temperature for 7 of 9 in our first test but only 1 of 11 in a second, where it gave 0.1 to 2 times the measured one, and it was far too high for a ferromagnetic iodide."}, "notes": ["These values belong to the calculated collinear order, which may well not be the real one, and another order would have others.", "The couplings are from the energies of collinear orders, with the relaxed crystal held. 10 runs were made, in cells of up to 36 atoms. The k-meshes have 24 to 48 points.", "The model leaves out anisotropy, which can hold a collinear order against a small gain.", "The Curie–Weiss temperature is much rougher than an ordering temperature, and can have the wrong sign where couplings compete.", "A coupling's neighbours are the number of such pairs that an atom of its first site has, on average.", "With the same couplings, quantum spins S would have mean-field and Curie–Weiss temperatures (S + 1)/S times as large as these classical ones.", "With a U the couplings and magnons may still be too strong. Classical spins order too low, which can hide that in the temperature.", "The values leave out spin–orbit coupling.", "The remaining notes are on the crystal's structure and ground state.", "In our tests on five chlorides and bromides, the gap in r²SCAN with a U was up to 1.5 eV too narrow. We have tested no fluoride, whose gap may be several eV too narrow.", "r²SCAN+U can choose the wrong magnetic order, or give one to a crystal that really has none."], "caution": "Some of these results are doubtful; see the notes after them.", "structure": {"cell": {"a": 5.233, "c": 9.73}, "sites": [["Mg", "2c", "1/3", "2/3", 0.25], ["Hg", "2b", 0, 0, 0], ["Ni", "2d", "2/3", "1/3", 0.25], ["F", "12i", 0.0028, 0.3607, 0.1398]], "relaxed_in": "r²SCAN+U (U = 2.4 eV on Ni)", "starting_structure": "a calculated one from the Alexandria database"}, "values": {"neel_temperature_K": null, "mean_field_temperature_K": null, "curie_weiss_temperature_K": -1.9, "model_keeps_the_order": false, "magnon_bandwidth_meV": null, "mean_spins_with_what_they_induce_μB": {"Ni": 2.0}, "chief_couplings": [{"pair": "Ni–Ni", "distance_Å": 5.23, "neighbours": 6, "spins": "parallel", "J_meV": -0.03}, {"pair": "Ni–Ni", "distance_Å": 5.73, "neighbours": 6, "spins": "opposed", "J_meV": -0.06}, {"pair": "Ni–Ni", "distance_Å": 7.76, "neighbours": 6, "spins": "opposed", "J_meV": 0.01}]}, "ground_state": {"method": "r²SCAN+U", "program": "dft", "energy_above_hull_meV_per_atom": 29, "magnetic_order": "antiferromagnetic", "kind_of_order_is_decided_in_this_method": false}, "notes_on_the_results": {"notes": ["They are fitted to E = −Σ J e·e over pairs of unit vectors, so a positive J favours parallel spins. There are 3 couplings, out to 7.8 Å, which take in those of longer bonds. The fit misses the energies by 0.00 meV per spin, where those energies span 0.36 meV per spin. One of the orders lies 0.05 meV per spin below the calculated order.", "All of one atom's couplings add up to: Ni +0.13 meV. In such a sum each counts as positive where it favours this order. In the model, parallel spins lie 0.31 meV per spin above this order, with the structure held.", "Cooled in UppASD, the model ends in a spiral or canted state, 0.05 meV per spin below this order. That gain is 43.5% of the cooled state's energy. In that state the Ni–Ni pairs at 5.23 Å that are parallel in this order have a mean cosine of −0.27, and the Ni–Ni pairs at 5.73 Å that are opposed in this order have a mean cosine of −0.39.", "In a classical Monte Carlo (UppASD) the cooled state orders at 0.38 K, against 0.91 K in mean field. Since that state isn't the collinear order that was calculated, neither of its temperatures is given as a value.", "The remaining notes are on the crystal's structure and ground state.", "The magnetic order is undecided, since the lowest states are too close to rank with confidence.", "The gap depends on the order: in r²SCAN+U and on the same k-points, another state, with a net moment of 2.0 μB per formula unit, has a gap that is 0.09 eV narrower."]}, "run_times": {"this_property": ["r²SCAN+U single point, 2 runs (18 atoms, 48 k-points, spin-polarised): 17 to 24 s each on 4 vCPUs (Intel Xeon).", "r²SCAN+U single point, 8 runs (36 atoms, spin-polarised): from 11 s (48 k-points) to 24 s (24 k-points) on 16 vCPUs (Intel Xeon), summing to 2.6 min.", "UppASD, classical Heisenberg Monte Carlo temperature scan with the model's ground state (2 spins and 18 couplings per cell, supercells of some thousands of spins): 25 s on 16 vCPUs (Intel Xeon).", "Together these used 51 vCPU-minutes."]}}